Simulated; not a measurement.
{"formula": "VFeRhGa", "space_group": "F-43m", "property": "magnetic ground state among collinear orders", "method": {"name": "r²SCAN", "program": "dft", "known_error": "On metals of V to Ni other than oxides and halides in our tests, it told rightly whether a magnet has a net moment or is an antiferromagnet in 82 of 96, made strong magnets' net moments 14% too large on average, and gave moments to 13 of 22 that have no magnetic order. Its competing phases and elements may have used any of our builds. Put on one zero, their energies agreed within 0.13 meV per atom in nine of ten, but about one magnetic run in fifty ended in another state."}, "notes": ["The moments are spins alone, and a site's is that within a sphere whose radius is about 0.4 of its atom's shortest bond.", "r²SCAN puts the magnetic metals Cr, Fe and Co too low in energy beside many of their compounds, so one that has been made can seem unstable, most of all where that element is among its competing phases.", "Plain r²SCAN's moments in the antiferromagnetic metals that we tested were about right where the measured ones are large, but 1 to 2 μB too high where those are about 2 μB or less. Plain r²SCAN also gives moments, small or large, to many metals that have no magnetic order."], "caution": "Some of these results are doubtful; see the notes after them.", "values": {"magnetic_order": "antiferromagnetic", "kind_of_order_is_decided_in_this_method": true, "net_moment_μB_per_formula_unit": 0.0, "site_moments_μB": {"Fe": [2.33, -2.33], "Rh": [0.13, -0.13]}, "list_of_orders": [{"order": "the ground state's order (spins opposed in 2/3 of the Fe–Fe pairs at 4.19 Å)", "energy_meV_per_magnetic_atom": -164}, {"order": "spins opposed in 3/4 of the Fe–V pairs at 2.56 Å, none of the V–V pairs at 4.19 Å and half of the Fe–Fe pairs at 4.19 Å (0.4 μB on V)", "energy_meV_per_magnetic_atom": -129}, {"order": "spins opposed in 3/4 of the Fe–V pairs at 2.56 Å, half of the V–V pairs at 4.19 Å and half of the Fe–Fe pairs at 4.19 Å (0.4 μB on V)", "energy_meV_per_magnetic_atom": -24}, {"order": "Fe opposed to V (spins opposed in all of the Fe–V pairs at 2.56 Å, none of the V–V pairs at 4.19 Å and none of the Fe–Fe pairs at 4.19 Å) (0.8 μB on V)", "energy_meV_per_magnetic_atom": 0}]}, "structure": {"cell": {"a": 5.92}, "sites": [["V", "4a", 0, 0, 0], ["Fe", "4c", 0.25, 0.25, 0.25], ["Rh", "4d", 0.75, 0.75, 0.75], ["Ga", "4b", 0.5, 0.5, 0.5]], "relaxed_in": "r²SCAN", "starting_structure": "a calculated one from the Open Quantum Materials Database"}, "ground_state": {"method": "r²SCAN", "program": "dft", "energy_above_hull_meV_per_atom": 51}, "notes_on_the_results": {"notes": ["By their coarse meshes of k-points, the list's energies can be several meV off.", "Spins are opposed in 2/3 of the Fe–Fe pairs at 4.19 Å and in none at 5.92 Å. The spins form alternating (100) layers, 3.0 Å apart.", "This is the lowest state found from 13 collinear starts. The list's distances and energies, per Fe, are from rougher runs with fewer k-points, on the structure relaxed from parallel spins. With the two compared states relaxed and with the full k-points, this state lies 167 meV per Fe below the state that parallel spins led to. Some spins of a parallel start turned over by themselves, so there is no relaxed parallel state to compare with. The list leaves out the state without moments, which lies at +422.", "In its magnetic order, a distortion strains the crystal by up to 1.5%, which is averaged out in the structure that is given."]}}